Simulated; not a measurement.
{"formula": "Ba2FeTiO6", "space_group": "Fm-3m", "property": "orbital make-up of the electronic states", "method": {"name": "r²SCAN+U (U = 2.5 eV on Fe and 1.4 eV on Ti), with Löwdin's projections of the states", "program": "our DFT code", "known_error": "In our tests on eleven compounds of Cr to Ni, VASP's U, which acts on other orbitals than our DFT code's, gave the d states 1 to 9 points more of the valence edge, in one made the lowest empty state another band's, and moved the d states' centre up by up to 0.4 eV and the anion's p down by up to 0.6 in the five where those were compared, while another choice of orbitals often changes a share by 10 to 60% of itself."}, "notes": ["Our DFT code projects the states on free atoms' orbitals, made orthogonal by Löwdin's method, and our own script averages over energy, so counts and shares are approximate.", "A shell's centre is the mean energy of the middle 80% of its filled states, over all its element's atoms, and its marks are the means around their 10% and 90% points. Its count includes its share of the bonds, so a formally empty shell has one too.", "What a shell has below the lowest energy that is counted, as in the 2s bands of N, O and F, is left out, so its count can be short.", "Energies are from the valence-band top, and states are counted down to −12 eV, or −17 for Ba 5p. A shell may have gaps between its marks, so its centre is a mean and needn't be a level. Weight in a distant band can pull a mark far out, and the centre too.", "The U lowers the filled states of the shell that it acts on and raises the empty ones, so these figures depend on its size.", "The shares of the highest filled and the lowest empty state are means over any states that are degenerate with them. Those within 0.3 eV can differ, since a flatter band nearby can outweigh that state.", "The rest of the states lies in shells that aren't named, such as most elements' outer s, or in no orbital, as between the atoms. Most metals' empty p shells aren't projected on, so their neighbours' counts and shares take in part of that weight.", "The empty d shell of Ba is projected on for the shares, and not for the counts.", "The d shell of Ba is wide enough to take in part of the neighbours' states, so its weight in the filled states can be too high.", "These states are calculated without spin–orbit coupling, which would split Ba 5p.", "The remaining notes are on the crystal's structure and ground state.", "In our tests on oxides, the gap in r²SCAN with a U missed measured ones by 0.5 eV on average, and was about as often too wide as too narrow.", "r²SCAN+U can choose the wrong magnetic order, or give one to a crystal that really has none."], "caution": "The crystal's structure or ground state is in some doubt; see the notes after the results.", "values": {"filled_shells": {"Ba 5p": {"electrons_per_atom": 5.9, "centre_eV": -10.01, "lower_mark_eV": -10.4, "upper_mark_eV": -7.9}, "Fe 3d": {"electrons_per_atom": 5.6, "centre_eV": -5.72, "lower_mark_eV": -6.7, "upper_mark_eV": -2.1}, "Ti 3d": {"electrons_per_atom": 2.0, "centre_eV": -2.96, "lower_mark_eV": -5.0, "upper_mark_eV": -1.5}, "O 2p": {"electrons_per_atom": 5.1, "centre_eV": -2.06, "lower_mark_eV": -4.5, "upper_mark_eV": -0.5}}, "shares_within_0.3_eV_of_the_valence_band_top_percent": {"O 2p": 96, "Ba 5d": 2, "Fe 3d": 1, "the rest": 2}, "shares_within_0.3_eV_of_the_conduction_band_bottom_percent": {"O 2p": 65, "Fe 3d": 24, "Ti 3d": 5, "the rest": 6}, "shares_of_the_highest_filled_state_percent": {"O 2p": 99, "the rest": 1}, "shares_of_the_lowest_empty_state_percent": {"O 2p": 60, "Fe 3d": 27, "Ti 3d": 3, "Ba 5d": 1, "the rest": 8}, "other_spins_edge_below_the_valence_band_top_eV": 0.11, "other_spins_edge_above_the_conduction_band_bottom_eV": 0.96, "top_and_bottom_have_opposite_spins": true}, "structure": {"cell": {"a": 7.977}, "sites": [["Ba", "8c", 0.25, 0.25, 0.25], ["Fe", "4a", 0, 0, 0], ["Ti", "4b", 0.5, 0.5, 0.5], ["O", "24e", 0.249, 0, 0]], "relaxed_in": "r²SCAN+U (U = 2.5 eV on Fe and 1.4 eV on Ti)", "starting_structure": "a calculated one from the Alexandria database"}, "ground_state": {"method": "r²SCAN+U", "program": "our DFT code", "energy_above_hull_meV_per_atom": 53, "magnetic_order": "ferromagnetic", "kind_of_order_is_decided_in_this_method": false}, "notes_on_the_results": {"notes": ["The highest energy at which Ba 5p holds most of the states is −9.55 eV, and the next band begins 2.75 eV above that.", "The remaining notes are on the crystal's structure and ground state.", "The crystal lies 53 meV per atom above another structure of this formula, one from our own calculations in space group R3m.", "The magnetic order is undecided, since an order that lay near or below parallel spins in rougher runs has no final run on this structure.", "A distortion to a lower symmetry shifts atoms by up to 0.08 Å, which is averaged out in the structure that is given."]}, "run_times": {"this_property": ["Our DFT code, r²SCAN+U single point with density of states, 2 runs (20 atoms, 6×6×6 k-mesh, 12×12×12 k-mesh for the density of states, spin-polarised): 1.8 to 2.7 min each on 16 vCPUs (Intel Xeon).", "Of these, the runs added for the analysis of the shells (methods run: r²SCAN+U) used 43 vCPU-minutes.", "Of these, the runs added for the analysis of the band edges (methods run: r²SCAN+U) used 28 vCPU-minutes.", "A calculation may also rest on runs that weren't added for it."]}}